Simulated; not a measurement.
{"formula": "TaCuAl", "space_group": "Amm2", "property": "orbital make-up of the electronic states", "method": {"name": "r²SCAN, with Löwdin's projections of the states", "program": "our DFT code", "known_error": "In our tests on 61 crystals, our DFT code and VASP agreed within 0.05 eV on a centre and 1 point on a share nine times in ten, but another choice of orbitals often changes a share by 10 to 60% of itself, and typically moves a centre by 0.1 eV, or by 0.3 for an early metal's d and 0.7 for a metal's p."}, "notes": ["Our DFT code projects the states on free atoms' orbitals, made orthogonal by Löwdin's method, and our own script averages over energy, so counts and shares are approximate.", "A shell's centre is the mean energy of the middle 80% of its filled states, over all its element's atoms, and its marks are the means around their 10% and 90% points. Its count includes its share of the bonds, so a formally empty shell has one too.", "Energies are from the Fermi level, and states are counted down to −12 eV, or −17 for Ta 5d and Al 3p. A shell may have gaps between its marks, so its centre is a mean and needn't be a level. Weight in a distant band can pull a mark far out, and the centre too.", "Densities of states are of both spins, and are converged to about 5%, except beside narrow peaks and in dips. Those at the Fermi level are averaged over about 0.1 eV, so beside a steep edge they take in its tail.", "The rest of the states lies in shells that aren't named, such as most elements' outer s, or in no orbital, as between the atoms. Most metals' empty p shells aren't projected on, so their neighbours' counts and shares take in part of that weight.", "These states are calculated without spin–orbit coupling, which would split Ta 5d."], "values": {"filled_shells": {"Ta 5d": {"electrons_per_atom": 4.2, "centre_eV": -1.77, "lower_mark_eV": -5.0, "upper_mark_eV": -0.3}, "Cu 3d": {"electrons_per_atom": 9.7, "centre_eV": -3.51, "lower_mark_eV": -4.6, "upper_mark_eV": -2.1}, "Al 3p": {"electrons_per_atom": 2.5, "centre_eV": -3.67, "lower_mark_eV": -7.5, "upper_mark_eV": -0.9}}, "states_at_the_fermi_level_per_eV_per_atom": 0.4, "mean_states_per_eV_per_atom_in_ranges_from_the_fermi_level": {"−1.5 to 0 eV": 0.81, "−0.3 to 0 eV": 0.77, "0 to 0.3 eV": 0.36, "0 to 1.5 eV": 0.31}, "shares_at_the_fermi_level_percent": {"Ta 5d": 67, "Cu 3d": 12, "Al 3p": 11, "the rest": 11}, "states_at_the_fermi_level_per_eV_per_atom_of_its_element": {"Ta 5d": 0.81, "Cu 3d": 0.14, "Al 3p": 0.13}}, "structure": {"cell": {"a": 8.024, "b": 5.034, "c": 8.527}, "sites": [["Ta", "4c", 0.1828, 0, 0], ["Ta", "4c", 0.3114, 0, 0.3272], ["Cu", "2a", 0, 0, 0.4923], ["Cu", "2b", 0.5, 0, 0.8244], ["Cu", "4d", 0, 0.2394, 0.2521], ["Al", "4c", 0.2371, 0, 0.668], ["Al", "4e", 0.5, 0.2419, 0.0695]], "relaxed_in": "r²SCAN", "starting_structure": "a calculated one from the Materials Project"}, "ground_state": {"method": "r²SCAN", "program": "our DFT code", "energy_above_hull_meV_per_atom": 36, "magnetic_order": "none"}, "notes_on_the_results": {"notes": ["Within 1.5 eV of the Fermi level the density of states, per eV and atom and averaged over about 0.1 eV, is highest (1.23) at −0.35 eV. It stays above half of that from −1.28 to −0.12 eV. Within 1.5 eV of the Fermi level it is lowest (0.17) at +1.10 eV.", "The remaining notes are on the crystal's structure and ground state.", "The crystal lies 36 meV per atom above another structure of this formula, one from our own calculations in space group Cmcm."]}, "run_times": {"this_property": ["Our DFT code, r²SCAN single point with density of states (12 atoms, 320 k-points, 1,800-point k-mesh for the density of states): 50 s on 16 vCPUs (AMD EPYC)."]}}